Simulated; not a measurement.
{"formula": "Mg3SbN", "space_group": "Pm-3m", "property": "elastic stiffness", "method": {"name": "r²SCAN, from the stresses under strains of about 1% with the atoms relaxed, at 0 K", "program": "dft", "known_error": "In our tests of r²SCAN on semiconductors and insulators without moments, the bulk modulus was typically 6% from the measured one (167 crystals), and the shear modulus 4%, mostly too high (57)."}, "notes": ["The constants are the independent ones, in Voigt's notation.", "The first three moduli are a polycrystal's, as Hill's means of Reuss's and Voigt's bounds, and they give the sound speeds and the Debye temperature. The hydrostatic bulk modulus is a single crystal's, in the limit of zero pressure. The minimum conductivity is Cahill's estimate of what vibrations alone would carry in the same solid fully disordered, at high temperature, and isn't the crystal's.", "An elastically stable crystal can still have unstable vibrations.", "The values leave out spin–orbit coupling.", "The remaining notes are on the crystal's structure and ground state.", "The gap in r²SCAN is typically 20 to 30% too narrow, by our tests.", "With spin–orbit coupling a gap in r²SCAN is usually too narrow, so it needn't be nearer the real one than the gap without."], "structure": {"cell": {"a": 4.344}, "sites": [["Mg", "3c", 0, 0.5, 0.5], ["Sb", "1a", 0, 0, 0], ["N", "1b", 0.5, 0.5, 0.5]], "relaxed_in": "r²SCAN", "starting_structure": "a calculated one from the Materials Project"}, "values": {"bulk_modulus_GPa": 86.2, "shear_modulus_GPa": 68.4, "young_modulus_GPa": 162, "poisson_ratio": 0.19, "elastically_stable": true, "elastic_constants_GPa": {"C11": 158, "C12": 50.1, "C44": 80.0}, "density_g_per_cm3": 4.23, "hydrostatic_bulk_modulus_GPa": 86.2, "bulk_modulus_bounds_GPa": [86.2, 86.2], "shear_modulus_bounds_GPa": [67.2, 69.7], "universal_anisotropy_index": 0.18, "bulk_over_shear_modulus": 1.26, "young_moduli_along_x_y_z_GPa": [134, 134, 134], "linear_compressibilities_along_x_y_z_per_TPa": [3.87, 3.87, 3.87], "longitudinal_sound_speed_km_per_s": 6.48, "transverse_sound_speed_km_per_s": 4.02, "mean_sound_speed_km_per_s": 4.44, "debye_temperature_K": 520, "minimum_lattice_thermal_conductivity_W_per_m_K": 1.3}, "ground_state": {"method": "r²SCAN", "program": "dft", "energy_above_hull_meV_per_atom": 0, "magnetic_order": "none"}, "run_times": {"this_property": ["r²SCAN relaxation in a fixed cell for the elastic constants, 2 runs (5 atoms, 256 k-points, 1 step): 3 to 5 s each on 4 vCPUs."]}}